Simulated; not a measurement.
{"title": "A matched pair for the selective deposition of Ru: Ru(PhEt)(Et-chd), with no inhibitor, on Ru(0001) and on chlorinated cristobalite", "precursor": "Ru(PhEt)(Et-chd) [(1-ethyl-1,4-cyclohexadiene)(ethylbenzene)ruthenium]", "co-reactant": "H₂ [hydrogen]", "series": ["Selective deposition: each precursor, with no inhibitor, on two surfaces. The first is bare Ru(0001), and the second is α-cristobalite SiO₂(101) with 4.9 Cl per nm²", "Selective deposition: Ru(PhEt)(Et-chd) [(1-ethyl-1,4-cyclohexadiene)(ethylbenzene)ruthenium], with no inhibitor, on two surfaces. The first is bare Ru(0001), and the second is each member in turn"], "method": "Plane-wave PAW DFT, on periodic slabs. Learned potentials quenched any glass and proposed the poses and paths, and r²SCAN+rVV10 refined the lowest, so it gives the structures, bond lengths and charges. The other functionals' energies are single points on those structures, with hybrids only where the slab has a gap. A lower pose or path may exist, and only a few sorts of first reaction were searched.", "known_errors": "Such calculations failed our test of whether they predict a measured selectivity. A kinetic rule, which we fixed beforehand, turned their energies into a call of growth on one surface, on the other, or with no selectivity. It was right for 22 of 50 published cases (44%), where always saying “no selectivity” is right for 25. Of the 25 selective cases it got 6 and had 3 backwards, and it called 9 of the other 25 selective. Where all the functionals agreed it was right for 19 of 38. On 24 further cases it got 11, as does that same guess. This tests the slabs, the energies and that rule together, and says nothing of any one energy's accuracy. The simpler comparisons of rates that are given here weren't tested themselves, and neither they nor the methods' agreement should be read as a forecast of whether or where a film grows. Each surface is one small, ideal patch, which is taken to stay as it is. A rate is that of the most reactive site that was found, however scarce, so a face with few such sites can seem as reactive as one with many. Steps, grain boundaries, dirt, later reactions, the precursor's decomposition in the gas and the growth of nuclei are left out, so a ratio of first steps' rates isn't a film's selectivity. This method's transition states missed our check against measurements: r²SCAN+rVV10 put 18 of 19, mostly of small molecules on silicon and metals, lower against the gas than experiments do, and was off by 0.38 eV on average (76% of their mean size, or 3.7 decades in a rate at 250 °C), and rev-vdW-DF2 by 0.30 eV (59%). A second check judged r²SCAN+rVV10's mean errors by pass marks that we fixed beforehand. Its measurements are mostly of small molecules, and its desorptions mostly of weakly bound ones, near 200 K. The 55 free-energy barriers to desorption from metals were 22% off, mostly too high, which passes, but is no better than guessing one value for all (rev-vdW-DF2 was 30% off, mostly too low, and misses). Without Au and Ag r²SCAN+rVV10's error is 32%, which would miss. The 31 on bare oxides and graphite were 18% off, which passes (rev-vdW-DF2 was 29% off, and misses). The 20 prefactors of desorption were 1.5 decades off, mostly too high, which only just passes, but is no better than guessing one value for all. The 16 free-energy barriers to a first reaction on metals were 26% off, mostly too low, which misses (rev-vdW-DF2 was 26% off, mostly too low, and misses). The 14 free-energy barriers to a layer's decomposition on metals were 51% off, mostly too high, which misses, and is no better than guessing one value for all (rev-vdW-DF2 was 50% off, and misses). The worst was four times too high, in a perfect layer that left its fragments no free site, and 3 more layers gave no value. The 10 chances that a precursor reacts at a collision were 4.2 decades off, too high in 8, which misses, and is no better than guessing one value for all (rev-vdW-DF2 was 4.0 decades off, too high in 8, and misses). About half of those references are our estimates from the dose that saturates a face, whereas the calculation is for its best site. The 12 chances that H₂ or CH₄ reacts at a collision with a metal were 1.6 decades off, too high in 12, which passes (rev-vdW-DF2 was 1.0 decades off, too high in 10, and passes). The 43 full layers' densities were 27% off, which misses. On metals the outcome was right for 42 of 43 molecules that react on heating, and 18 of 27 that leave whole, which misses. Another 5 of its slowest cases hadn't ended. No rate was checked for a precursor of Mo, Ru or Hf, on a native oxide, or for any precursor on a layer.", "definitions": "Energies are electronic ones, in eV, with no zero-point term. A binding energy, a top and a reaction energy count from the surface and the molecule apart, and are negative where they lie lower. A reaction's top is its highest saddle, or what stands in for one, and its products may lie higher still. Its barrier is that top above the whole molecule's bound state, as it's given. No barrier was searched between that state and the gas or a path's start, so the desorption barrier is taken as the binding's size. A reaction's values are those of the site where its path was followed, and its product may lie lower at another. A table of the fastest reaction's rates takes each method's own fastest at each temperature. A star marks what is bound to the surface, and ·H a molecule or ligand that has taken up a hydrogen.", "rates": {"about": "Rates are by transition-state theory, from each named method's energies on r²SCAN+rVV10's structures, with a value for each temperature. The spread is the range of the methods' logarithms. rev-vdW-DF2 and optB88-vdW are close kin, so their agreement shows little. Gases are ideal, with their translation, rigid rotation, symmetry number and spin. Calculated vibrations are r²SCAN+rVV10's harmonic ones, of the whole molecule and of the surface's light atoms that it engages. A small imaginary one counts as real, and any under 50 cm⁻¹ is raised to that. Estimated vibrations come from a rule of ours, which turns a gas's rigid motions into soft vibrations and is fitted to calculated ones, so their prefactors are only typical ones. On 919 calculated states, most of them outside that fit, it misses the free energy's thermal part by 12% on average (about 13-fold in a rate at 280 °C), and by far more with bulky ligands, so it's shifted to match a like calculated state where there is one. Every site is taken to cover 0.2 nm², to match the calculated one, to ignore its neighbours and to trap each molecule that strikes it while it's empty. Desorption follows from that by detailed balance. “At once” marks a constant over kT/h, about 10¹³ s⁻¹, where this theory fails and no spread is given. A reaction's rate is how fast an unreacted site is converted for good, if that were its only reaction. A product can fall back until its by-product leaves, or until a further step uses it up, which is assumed to take a second. Only the time that a site spends unreacted is counted, so a rate can exceed that step's. An H atom that splits off an arriving molecule on a metal is assumed not to return. The rate includes the wait for a molecule, so it can't exceed the collisions, and methods that all reach that limit may still differ on the barrier. Tunnelling, other conformers and a weakly bound molecule's free gliding are left out, so the spread isn't the whole error. These are single steps on an ideal face, and not rates of growth.", "celsius": [150, 250, 350], "pressures_Pa": {"precursor": 10, "co-reactant": 100}}, "surfaces": {"Ru(0001)": {"is": "bare Ru(0001)", "work_function_eV": {"r²SCAN+rVV10": 5.15}}, "chlorinated cristobalite": {"is": "α-cristobalite SiO₂(101) with 4.9 Cl per nm²", "slab's_band_edges_from_the_vacuum_eV": {"r²SCAN+rVV10": {"highest_filled": -8.57, "lowest_empty": -1.79}, "HSE06-D3(BJ)": {"highest_filled": -9.26, "lowest_empty": -1.52}}}}, "precursor_on_the_clean_surfaces": {"Ru(0001)": {"cell": "1.01 nm², 64 atoms before the gas, 3×3 k-points and 510 eV", "doubts": ["Some of these results are doubtful; see the notes after them."], "whole_molecule": {"held_by": "4 bonds between its Ru and the face's Ru and 4 bonds between its C and the face's Ru", "shortest_distances_Å": {"its Ru to the face's Ru": 2.38, "its C to the face's Ru": 2.14}, "its_most_stretched_bond": "Ru–C, by 91%", "bader_charge_of_the_bound_molecule_e": -0.54, "binding_energy_eV": {"r²SCAN+rVV10": -3.4, "rev-vdW-DF2": -2.82, "optB88-vdW": -2.79, "spread": "0.61 eV (18%)"}, "vibrations": "calculated", "desorption": {"log10_rate_constant_per_second": {"r²SCAN+rVV10": [-23.3, -15.2, -9.8], "rev-vdW-DF2": [-16.3, -9.6, -5.1], "optB88-vdW": [-16.0, -9.3, -4.9], "spread": [7.3, 5.9, 4.9]}}}, "fastest_reaction_by_r²SCAN+rVV10_at_250_C": {"equation": "Ru(PhEt)(Et-chd) → Ru(PhEt)* + Et-chd*", "doubts": ["Some of these results are doubtful; see the notes after them."], "sort": "scission of its Ru–Et-chd bond", "lengths_at_its_top_Å": {"Ru–C, parting": 2.86}, "bader_charge_of_the_gas's_atoms_at_its_end_e": -0.43, "barrier_eV": {"r²SCAN+rVV10": 1.29, "rev-vdW-DF2": 1.16, "optB88-vdW": 0.97, "spread": "0.32 eV (25%)"}, "top_eV": {"r²SCAN+rVV10": -2.11, "rev-vdW-DF2": -1.66, "optB88-vdW": -1.82, "spread": "0.45 eV (21%)"}, "reaction_energy_eV": {"r²SCAN+rVV10": -4.92, "rev-vdW-DF2": -4.2, "optB88-vdW": -4.24, "spread": "0.72 eV (15%)"}, "vibrations": "calculated", "notes_on_the_results": {"doubts": ["Its saddle is that of one stage of the reaction, and wasn't joined to the reactants and the product, so a higher one may lie on the way.", "On its path the molecule comes near its periodic image, so the values include that contact."]}}, "notes_on_the_results": {"doubts": ["The bound molecule comes within 2.3 Å of its periodic image, so its energy includes that contact.", "The bound molecule has a bond far longer than in the gas (Ru–C, by 91%), so it's only loosely called whole. Its binding, and the barriers that count from it, are those of a molecule that has already opened or partly come apart."]}}, "chlorinated cristobalite": {"cell": "1.63 nm², 104 atoms before the gas, 1×1 k-points and 540 eV", "doubts": ["Some of these results are doubtful; see the notes after them."], "whole_molecule": {"held_by": "no bond or hydrogen bond, going by distances", "shortest_distances_Å": {"its H to the face's Cl": 2.82}, "its_most_stretched_bond": "Ru–C, by 3%", "bader_charge_of_the_bound_molecule_e": 0.01, "binding_energy_eV": {"r²SCAN+rVV10": -0.66, "rev-vdW-DF2": -0.62, "optB88-vdW": -0.94, "HSE06-D3(BJ)": -0.76, "ωB97M-V": -0.78, "spread": "0.32 eV (48%)"}, "vibrations": "calculated", "desorption": {"log10_rate_constant_per_second": {"r²SCAN+rVV10": [11.6, 12.9, "at once"], "rev-vdW-DF2": [12.1, "at once", "at once"], "optB88-vdW": [8.3, 10.2, 11.5], "HSE06-D3(BJ)": [10.4, 11.9, 12.9], "ωB97M-V": [10.1, 11.7, 12.7], "spread": [3.8, null, null]}}}, "fastest_reaction_by_r²SCAN+rVV10_at_250_C": {"equation": "Ru(PhEt)(Et-chd) → Ru(PhEt)* + Et-chd", "doubts": ["Some of these results are doubtful; see the notes after them."], "sort": "loss of its Et-chd to the gas", "lengths_at_its_top_Å": {"Ru–C, parting": 5.27, "Ru–Cl, forming": 3.09}, "barrier_eV": {"r²SCAN+rVV10": 3.21, "rev-vdW-DF2": 3.22, "optB88-vdW": 3.07, "HSE06-D3(BJ)": 3.09, "spread": "0.15 eV (5%)"}, "top_eV": {"r²SCAN+rVV10": 2.55, "rev-vdW-DF2": 2.6, "optB88-vdW": 2.13, "HSE06-D3(BJ)": 2.33, "spread": "0.47 eV (18%)"}, "reaction_energy_with_the_by_product_in_the_gas_eV": {"r²SCAN+rVV10": 2.74, "rev-vdW-DF2": 2.73, "optB88-vdW": 2.5, "HSE06-D3(BJ)": 2.52, "spread": "0.24 eV (9%)"}, "the_same_with_the_product_settled_to_a_lower_form_which_the_rates_do_not_use_eV": {"r²SCAN+rVV10": 2.33, "rev-vdW-DF2": 2.57, "optB88-vdW": 2.31, "HSE06-D3(BJ)": 2.1, "spread": "0.47 eV (20%)"}, "vibrations": "calculated and estimated", "notes_on_the_results": {"doubts": ["A constrained structure stands in for its transition state, so its rate is rough."]}}, "notes_on_the_results": {"doubts": ["D3's coefficients for Ru switch near these structures, by a step of about 0.10 eV for each such atom, so HSE06-D3(BJ)'s values are less sure."]}}}, "co_reactant_on_the_clean_surface": {"Ru(0001)": {"cell": "1.01 nm², 64 atoms before the gas, 3×3 k-points and 510 eV", "doubts": ["Some of these results are doubtful; see the notes after them."], "whole_molecule": {"held_by": "2 bonds between its H and the face's Ru", "shortest_distances_Å": {"its H to the face's Ru": 1.7}, "its_most_stretched_bond": "H–H, by 28%", "bader_charge_of_the_bound_molecule_e": -0.07, "binding_energy_eV": {"r²SCAN+rVV10": -0.68, "rev-vdW-DF2": -0.51, "optB88-vdW": -0.43, "spread": "0.25 eV (37%)"}, "vibrations": "calculated", "desorption": {"log10_prefactor_per_second_at_250_C": 14.7, "log10_rate_constant_per_second": {"r²SCAN+rVV10": [7.1, 8.5, 9.5], "rev-vdW-DF2": [9.1, 10.2, 10.9], "optB88-vdW": [10.1, 11.0, 11.6], "spread": [3.0, 2.5, 2.1]}}}, "fastest_reaction_by_r²SCAN+rVV10_at_250_C": {"equation": "H₂ → H* + H*", "doubts": ["Some of these results are doubtful; see the notes after them."], "sort": "scission of its H–H bond", "lengths_at_its_top_Å": {"H–H, parting": 1.17}, "bader_charge_of_the_gas's_atoms_at_its_end_e": -0.56, "barrier_eV": {"r²SCAN+rVV10": 0.02, "rev-vdW-DF2": 0.03, "optB88-vdW": 0.04, "spread": "0.02 eV"}, "top_eV": {"r²SCAN+rVV10": -0.66, "rev-vdW-DF2": -0.48, "optB88-vdW": -0.38, "spread": "0.28 eV (42%)"}, "reaction_energy_eV": {"r²SCAN+rVV10": -1.38, "rev-vdW-DF2": -1.17, "optB88-vdW": -1.04, "spread": "0.34 eV (25%)"}, "vibrations": "calculated", "notes_on_the_results": {"doubts": ["By r²SCAN+rVV10 at 250 °C its H could return within a second, so its rate holds only if that H is carried off."]}}, "log10_rate_of_the_fastest_reaction_per_site_per_second": {"r²SCAN+rVV10": [6.3, 6.2, 6.2], "rev-vdW-DF2": [6.3, 6.2, 6.2], "optB88-vdW": [6.3, 6.2, 6.2], "spread": [0.0, 0.0, 0.0]}, "notes_on_the_results": {"doubts": ["The bound molecule has a bond far longer than in the gas (H–H, by 28%), so it's only loosely called whole."]}}}, "comparison": {"about": "These are calculated steps on ideal slabs, and no forecast of whether or where a film grows, even where the methods agree. A rule that we built on such steps called 22 of 50 published cases of selective deposition rightly (44%), where always saying “no selectivity” gets 25. What follows comes from the same states as the rates above. The precursor's uptake is how often an empty site gains it for at least a second. Where the bound molecule stays that long, every collision is assumed to count, less any that a calculated saddle before that state turns back. Otherwise it's the collisions times the chance of its likeliest reaction that leaves its central atom there. It has a range where a product can fall back or carry that atom off, or where the whole molecule, if it ignored its neighbours, would fill most sites but leaves within a second, as the further step that uses that state up takes a second or no time. Where r²SCAN+rVV10 has a by-product leave within that second, its calculated exit is the further step, and gives no range.", "log10_of_the_precursor's_uptake_on_Ru(0001)_over_that_on_chlorinated cristobalite": {"rev-vdW-DF2": [40.5, 34.2, 30.0], "optB88-vdW": [34.9, 26.2]}, "at_250_C": "By r²SCAN+rVV10, on Ru(0001) the precursor binds by 3.4 eV and stays, and is assumed to be taken up at every collision, which is an upper limit, as any barrier on its way in is left out. On Ru(0001) its bound state already has a bond far longer than in the gas, and so is partly reacted. On chlorinated cristobalite the precursor is taken up by reacting (Ru(PhEt)(Et-chd) → Ru(PhEt)* + Et-chd), at under 10^-10 s⁻¹. On chlorinated cristobalite the top is no saddle, so the rate is rough. On chlorinated cristobalite that reaction may have an easier way than the one that is given, so the rate may be too low. Its calculated uptake is at least tenfold faster on Ru(0001) by all 3 methods."}}